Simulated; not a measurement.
{"formula": "SrNiRuSi2", "space_group": "I-4m2", "property": "relaxed structure and formation energy", "method": {"name": "r²SCAN", "program": "dft", "known_error": "On alloys and other crystals with few anions or none in our tests, it missed measured formation enthalpies by 0.05 eV per atom and volumes by 1.5% on average. Its competing phases and elements may have used any of our builds. Put on one zero, their energies agreed within 0.13 meV per atom in nine of ten, but about one magnetic run in fifty ended in another state."}, "notes": ["A learned potential took the relaxation's first steps, and DFT finished it. No distortion of lower symmetry was looked for, except any that an order of spins or orbitals brings, so the crystal may be unstable against one.", "The hull is built from a list of measured and predicted phases of these elements, in the same method. Most of those were relaxed by a learned potential and then loosely by DFT, which in a few left the potential's cell as it was.", "In our tests the cohesive energies of 22 transition metals missed by 0.4 eV per atom on average, and a compound carries its elements' errors in proportion.", "The states at the Fermi level are averaged over about 0.1 eV.", "Our list of phases has no other structure of this formula, so none was compared."], "values": {"formation_energy_eV_per_atom": -0.654, "energy_above_hull_meV_per_atom": 19, "cohesive_energy_eV_per_atom": 5.07, "band_gap_eV": 0.0, "states_at_fermi_level_per_eV_per_atom": 0.31, "unenhanced_sommerfeld_coefficient_mJ_per_K2_per_mol_of_atoms": 0.73, "density_g_per_cm3": 5.76, "volume_Å3_per_atom": 17.51, "magnetic_order": "none", "dimensions_of_bonding": 3, "is_polar": false, "nearest_neighbours_Å": {"Ni–Si": 2.33, "Ru–Si": 2.33, "Sr–Si": 3.22}, "neighbours": {"Sr": "8 Si at 3.22 Å, 4 Ni at 3.38 Å and 4 Ru at 3.38 Å", "Ni": "4 Si at 2.33 Å, 4 Ru at 2.84 Å and 4 Sr at 3.38 Å", "Ru": "4 Si at 2.33 Å, 4 Ni at 2.84 Å and 4 Sr at 3.38 Å", "Si": "2 Ni at 2.33 Å, 2 Ru at 2.33 Å, 1 Si at 3.05 Å and 4 Sr at 3.22 Å"}, "lowest_mixture_of_other_formulas": [{"formula": "SrNi2Si2", "space_group": "Cmcm", "share_of_atoms": 0.5, "formation_energy_eV_per_atom": -0.585, "structure_is_by_analogy": true}, {"formula": "SrRu2Si2", "space_group": "Fddd", "share_of_atoms": 0.5, "formation_energy_eV_per_atom": -0.759, "structure_is_from": "Alexandria"}], "energy_above_that_mixture_meV_per_atom": 19}, "structure": {"cell": {"a": 4.015, "c": 10.863}, "sites": [["Sr", "2a", 0, 0, 0], ["Ni", "2c", 0, 0.5, 0.25], ["Ru", "2d", 0, 0.5, 0.75], ["Si", "4e", 0, 0, 0.3596]], "relaxed_in": "r²SCAN", "before_relaxation": {"source": "a calculated one from the Alexandria database", "space_group": "I-4m2", "cell": {"a": 4.054, "c": 10.706}, "sites": [["Sr", "2a", 0, 0, 0], ["Ni", "2c", 0, 0.5, 0.25], ["Ru", "2d", 0, 0.5, 0.75], ["Si", "4e", 0, 0, 0.3634]]}}, "notes_on_the_results": {"notes": ["The formation energy is relative to fcc Sr (ferromagnetic in r²SCAN, unlike the real metal; the moments lower that metal by about 8 meV per Sr atom), ferromagnetic fcc Ni, hcp Ru and diamond Si.", "The relaxed crystal is itself among the listed phases, one from Alexandria.", "No lower state came from starting with parallel or opposed spins."]}, "run_times": {"relaxation_and_ground_state": ["The learned potential PET-OMat, first guess at the structure, which DFT may not use (5 atoms): 10 s on 4 vCPUs (AMD EPYC).", "r²SCAN single point, 10 runs: from 6 s (5 atoms, 400 k-points, light settings) to 22 s (10 atoms, 200 k-points, spin-polarised, light settings) on 4 vCPUs (AMD EPYC), summing to 1.8 min.", "r²SCAN single point (10 atoms, 288 k-points, spin-polarised, light settings): 15 s on 16 vCPUs (AMD EPYC).", "r²SCAN relaxation (5 atoms, 512 k-points, 5 steps): 14 s on 4 vCPUs (AMD EPYC).", "r²SCAN single point with band energies (5 atoms, 512 k-points, bands at 210 k-points): 16 s on 4 vCPUs (AMD EPYC).", "Together these used 14 vCPU-minutes."]}}